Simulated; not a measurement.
{"film": "amorphous In–Ga–Zn oxide (In:Ga:Zn = 2:3:1)", "defect": "an oxygen vacancy", "method": "Plane-wave PAW DFT in VASP 6.6.1, with the potentials In_d, Ga_d_GW, Zn, O and H, at 450 eV, in a periodic amorphous cell of about 72 metal atoms, made self-consistent at the one k-point (¼, ¼, ¼). Each run begins with a rough one in PBEsol, which in a charged cell gives a BRMIX warning, as it starts from neutral atoms. Every run is a single point at a structure that r²SCAN relaxed in our DFT code, in a cell that a learned potential had quenched. A defect's structure is a minimum from a search about one site. It needn't be the lowest there, nor its charge the stable one. The cell has one defect for about 100 O, and a uniform background cancels any charge. Its O are matched to the perfect film's by the least movement, which also names any vacant site, and a distance from the defect is from the nearest of that site and its H. r²SCAN and LAK are meta-GGAs, and HSE06 is a screened hybrid. A quadrupole coupling, as NMR sees it, is C_Q = eQV_zz/h, where V_zz is the largest principal value in size of the electric field gradient at the nucleus, with the atoms at rest and no spin. η is that tensor's asymmetry, from 0 to 1, and near 1 the sign of C_Q means little. Q is 2.85783 for ²H, −25.58 for ¹⁷O, 772 for ¹¹⁵In, 107 for ⁷¹Ga and 122 for ⁶⁷Zn, in mb (Pyykkö, Mol. Phys. 116, 1328, 2018), the last good to 8%. The cores are frozen, so their polarisation is left out. The atoms described are any H, any hydroxyl's O, the nearest metal to any H on metal and, where electrons are trapped, the nearby metal or pair of metals whose spheres gain most s electrons in r²SCAN. Beside an H, those must also match the metals that hold the electrons in our DFT code. If that leaves no O or no metal, the most changed one is added, which is that within 4 Å whose 1s level the defect moves most, up or down. In, Ga and Zn count as bonded to O within 2.65, 2.35 and 2.5 Å, and to H within 2.45, 2.2 and 2.25, and H to O within 1.3.", "film's_making": "The film is modelled by 8 cubic, periodic and stoichiometric cells of 174 atoms, with no surface and no hydrogen of their own. A learned potential cooled each from a melt, at 10 K/ps from 1,900 to 700 K, at no pressure. r²SCAN relaxed the cells to zero pressure, though a cube keeps a shear stress of about 1 GPa, and aged them: it put a vacancy (neutral, and +2) or a proton at each O, or a hydride beside each metal atom, relaxed, undid that and relaxed again, and kept any form that was over 0.04 eV lower with no O–O or metal–metal bond. A wider search can still find lower ones. A sputtered or ALD film isn't made so, and its structure may differ.", "known_errors": "Against PySCF's r²SCAN with all electrons in 11 small molecules, the gradients at In, Ga and Zn were on average 10 to 12% too small with the usual potentials, and 2 to 4% with semicore ones, which free the next s and p shells. With either they were about 4% too small at O, and 3% too large at H. In four cells of amorphous InGaZnO₄, semicore potentials raised In's by 10%, Ga's by 9% and Zn's by 4%. No value here is corrected for that. In five defects' cells with the usual potentials, a cutoff of 600 eV or four k-points moved an element's in r²SCAN by under 1% on average. No larger cell was tried, and no second code has repeated a film.", "lab_check": "Against seven measured couplings of Zn, Ga and O in crystalline oxides and hydroxides, r²SCAN's median miss was 20%, which misses our bar of 15%, LAK's 20% and HSE06's 18%. r²SCAN's were 20 to 26% too small at three Ga, 43% at the one Zn, and up to 17% too large at three O. With semicore potentials, which we tried afterwards, its median miss was 18%. We found none at In or H, or in a film.", "series": "Quadrupole couplings: oxygen vacancies in amorphous In–Ga–Zn oxide (In:Ga:Zn = 2:3:1)", "cell": {"name": "cell 5, site 104", "atoms_with_no_defect": "In24 Ga36 Zn12 O102", "side_Å": 12.95, "film's_density_g/cm³": 5.81}, "charge": "0", "metals_about_the_vacant_site_in_the_perfect_film": "In2Ga2", "atoms_within_4_Å_of_the_defect_or_described_below,_by_their_numbers_in_this_cell,_xyz_in_Å": "the vacant site: 0.00 0.00 0.00; Ga 48: 1.59 0.31 -0.41; In 6: -1.37 0.90 -0.98; Ga 45: -0.91 -2.36 -0.47; In 5: -0.88 1.13 2.32; O 146: -2.36 -1.07 -0.91; O 118: -1.44 -1.96 1.37; O 131: 2.63 0.38 1.13; O 105: -2.61 0.99 1.12; O 108: 2.60 -1.04 -1.36; O 172: 0.79 -3.05 -0.16; O 96: 2.24 1.86 -1.26; O 137: 0.63 2.43 1.94; O 140: -0.59 3.01 -0.88; O 169: 0.35 -0.23 3.25; O 119: -0.42 -2.26 -2.34; O 87: -0.75 1.07 -3.06; Ga 32: 2.12 0.15 2.89; In 7: 0.80 2.59 -2.54; In 12: -3.37 -1.23 1.04; Zn 65: 0.46 3.72 0.60; In 1: 1.66 -2.85 -2.11", "about_this_form": ["The perfect film here is a lower form of the cell, to which the search for this defect led."], "nuclei": [{"nucleus": "¹⁷O of atom 87", "is": "the most changed O within 4 Å", "neighbours_(and_how_many_O_each_metal_has)": "Ga at 1.86 Å (4 O), Zn at 2.15 Å (5 O), In at 2.19 Å (5 O), In at 2.23 Å (6 O)", "from_the_defect_Å": 3.33, "in_the_perfect_film": "Ga at 1.92 Å (5 O), In at 2.13 Å (6 O), In at 2.19 Å (6 O), Zn at 2.36 Å (5 O)", "moved_from_there_Å": 0.19, "in_the_perfect_film_in_r²SCAN": {"C_Q_MHz": -2.3, "η": 0.32}, "C_Q_MHz": {"r²SCAN": -2.87, "LAK": -2.74, "HSE06": -2.94}, "η": {"r²SCAN": 0.37, "LAK": 0.31, "HSE06": 0.38}}, {"nucleus": "⁷¹Ga of atom 48", "is": "a metal with a share of the trapped electrons", "neighbours": "O at 1.86, 1.88 and 1.94 Å; nearest metal In at 3.07 Å", "from_the_defect_Å": 1.67, "in_the_perfect_film": "O at 1.82, 1.84, 1.87 and 1.88 Å; nearest metal Zn at 3.13 Å", "moved_from_there_Å": 0.24, "s_electrons_gained_in_r²SCAN": 0.08, "in_the_perfect_film_in_r²SCAN": {"C_Q_MHz": 4.3, "η": 0.79}, "C_Q_MHz": {"r²SCAN": -7.8, "LAK": -8.9, "HSE06": -8.1}, "η": {"r²SCAN": 0.76, "LAK": 0.72, "HSE06": 0.78}}, {"nucleus": "¹¹⁵In of atom 6", "is": "a metal with a share of the trapped electrons", "neighbours": "O at 2.19, 2.20, 2.26, 2.28 and 2.44 Å; nearest metal Ga at 3.07 Å", "from_the_defect_Å": 1.91, "in_the_perfect_film": "O at 2.13, 2.15, 2.17, 2.22, 2.22 and 2.27 Å; nearest metal Ga at 3.04 Å", "moved_from_there_Å": 0.42, "s_electrons_gained_in_r²SCAN": 0.07, "in_the_perfect_film_in_r²SCAN": {"C_Q_MHz": -136, "η": 0.33}, "C_Q_MHz": {"r²SCAN": 143, "LAK": 146, "HSE06": 156}, "η": {"r²SCAN": 0.37, "LAK": 0.35, "HSE06": 0.37}}], "other_atoms_within_4_Å": {"columns": "the atom (and its neighbours), its distance from the defect in Å, C_Q in MHz in the perfect film in r²SCAN, the same here in r²SCAN, LAK and HSE06, and η here in r²SCAN", "rows": ["Ga 45 (5 O) 2.58 21.8 24.1 24.4 25.0 0.45", "In 5 (4 O, was 5 O) 2.72 207 277 272 292 0.36", "O 146 (In3Ga) 2.74 0.69 -1.35 -1.20 -1.45 0.43", "O 118 (InGa2) 2.79 3.72 4.12 3.81 4.32 0.49", "O 131 (Ga2Zn) 2.89 6.03 6.30 5.86 6.48 0.14", "O 105 (In3Ga) 3.01 -3.21 -3.24 -3.04 -3.37 0.53", "O 108 (InGa2) 3.11 5.98 6.11 5.68 6.34 0.33", "O 172 (In2Ga) 3.15 5.29 4.85 4.48 5.11 0.64", "O 96 (InGaZn) 3.17 5.72 5.64 5.28 5.84 0.23", "O 137 (InZn2) 3.17 4.97 -5.28 -5.01 -5.48 0.87", "O 140 (In3Zn) 3.19 -2.28 -2.46 -2.33 -2.50 0.55", "O 169 (In2Ga) 3.28 5.45 5.36 5.00 5.58 0.19", "O 119 (InGaZn, was In2GaZn) 3.28 4.07 3.61 3.34 3.79 0.63", "Ga 32 (4 O) 3.58 10.0 8.7 8.6 8.8 0.48", "In 7 (6 O) 3.72 -246 -299 -297 -316 0.64", "In 12 (6 O) 3.73 282 -265 -263 -279 0.89", "Zn 65 (4 O) 3.79 18.3 21.0 21.5 21.6 0.71", "In 1 (6 O) 3.91 189 143 141 151 0.51"]}, "run_times": ["r²SCAN ground state, with core levels and field gradients, in VASP, 2 runs (173 to 174 atoms): 592 to 653 s each on 16 vCPUs (AMD EPYC, Intel Xeon).", "LAK ground state, with core levels and field gradients, in VASP (173 atoms): 869 s on 16 vCPUs (Intel Xeon).", "HSE06 ground state, with core levels and field gradients, in VASP (173 atoms): 3,092 s on 16 vCPUs (AMD EPYC)."]}